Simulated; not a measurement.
{"property": "XPS core-level shifts at a defect", "host": "bixbyite In₂O₃", "formula": "In2O3", "space_group": "Ia-3", "defect": "an interstitial N", "symbol": "N_i(+3)", "charge": 3, "series": ["Core-level shifts of the host's atoms around an interstitial guest in bixbyite In₂O₃"], "method": "Every value is calculated by DFT, and not measured, in the plane-wave PAW program VASP 6.6.1. The cell has 160 sites, on a lattice from r²SCAN in our DFT code, with one mean-value k-point, a cutoff of 410 eV and the PAW files In_d, N and O. The start is the lowest state of this charge in an earlier search of many sites, shapes and spins, in r²SCAN and HSE06. Its relaxation is in the meta-GGA r²SCAN, as a closed shell. That state's bonds, charges and core levels are used to choose at most three atoms, within 5.5 Å of the defect. On that structure, r²SCAN, the screened hybrid HSE06 and the GGA PBEsol give each one's binding energy as the difference of two total energies (ΔSCF), without and with a whole core hole. Its electron leaves the cell, the valence electrons relax, and the atoms and the other core electrons are held. The hole has no spin, and there is no spin–orbit coupling. Such an energy holds a constant of the PAW file, so only its shift is given, from a reference in the same supercell. Our own code aligns each cell with the perfect one by its far atoms' core levels, and takes out the potential of a charged defect's images, as Kumagai and Oba's point charges (Phys. Rev. B 89, 195205) in the crystal's calculated static permittivity. Bader charges are from critic2, with the smooth valence density summed in the whole density's basins, so they can differ from all-electron ones. The warm-ups start from neutral atoms' density, which in a charged cell draws a harmless warning from VASP's mixer (BRMIX).", "definitions": "A positive shift is to a higher binding energy. It's that between two peaks of one sample, with one Fermi level, in the limit of few defects. A defect that moves the Fermi level also moves all the peaks together, which isn't counted. A charged defect's own potential is counted, with no screening by free carriers or by a nearby defect of the other sign. The initial-state part is from the Kohn–Sham core level in the ground state, and the screening part is the rest, which is negative where the electrons screen the hole better than at the reference. The final state is the one that an SCF with a closed shell reached, and there are no satellites, widths or intensities. Few atoms lie beside a dilute defect, so a shift doesn't show that its peak could be seen. A small v is a vacancy.", "lab_check": "This method missed its lab check, whose mark was a mean miss of 25%. On 36 shifts of a host's atom with one or two known bonds changed, r²SCAN's mean miss was 0.63 eV, or 56% of the measured shifts' mean size (59% in HSE06 and 52% in PBEsol). Of the 34 that were measured at 0.3 eV or more, it gave 33 the right sign and 1 almost no shift, but it gave the smaller shift of Si–H in silicon the wrong sign. All are lines of O, C, Si, Ge or As, so no metal's line was checked, and none was measured at a lone defect in a bulk crystal. They are of the same bond at a surface, at an interface or in a film, where its strain, screening and charge differ. Our shift was too large in 13 of the 14 where our defect was charged (mostly O–H), and too small in 15 of the 22 where it was neutral. On 6 shifts between two forms of a guest, mostly in heavily doped or implanted samples, r²SCAN's mean miss was 2.55 eV (89%), with every sign right. Most of that miss is from two shifts in SiO₂ between forms of opposite charge, which it made about 2.5 times too large.", "known_error": "In our tests in r²SCAN, a cell about twice as large moved 35 shifts at 16 charged defects by a mean 0.02 eV (1.5% of their mean size) and at most 0.08, and 12 shifts at 6 neutral ones by a mean 0.04 eV (6%) and at most 0.15, at a deep defect in silicon. A cutoff of 600 eV with harder PAW files for the light elements moved 20 shifts by a mean 0.01 eV (0.7%). Like atoms' core levels in the perfect cells differ by up to 0.04 eV, and mostly by under 0.01, so a shift of under 0.1 eV means little. Searching 47 defects again, with three times the random moves, found a state that was over 0.1 eV lower at 5 of their 154 stable charges (3%), all in oxides.", "lines": [{"line": "N 1s", "atom": "N1", "which": "the defect's own N", "neighbours_in_r²SCAN": "2 O at 1.28 Å", "Bader_charge_in_r²SCAN_e": 0.53, "against": "the line of N_O(-1) in the same crystal", "no_value": {"r²SCAN": "With the core hole, the far atoms feel about half of the usual charge or less, by a rough test of ours. So unless a filled defect level is only polarised, the valence band may have given the defect much of an electron, leaving a hole spread over the cell, whose energy this cell can't give."}}, {"line": "O 1s", "atom": "O3", "which": "the O whose bonds the defect changes most, or one of several such, which is on or near a site of its own, 1.3 Å from the nearest part of the defect", "neighbours_in_r²SCAN": "1 N at 1.28 Å and 2 In at 2.29 to 2.43 Å", "Bader_charge_in_r²SCAN_e": -0.73, "against": "the line of O in the perfect crystal", "no_value": {"r²SCAN": "With the core hole, the far atoms feel about half of the usual charge or less, by a rough test of ours. So unless a filled defect level is only polarised, the valence band may have given the defect much of an electron, leaving a hole spread over the cell, whose energy this cell can't give."}}, {"line": "In 3d", "atom": "In7", "which": "the In whose bonds the defect changes most, or one of several such, which is on or near a site of its own, 2.8 Å from the nearest part of the defect", "neighbours_in_r²SCAN": "6 O at 2.08 to 2.43 Å", "Bader_charge_in_r²SCAN_e": 1.93, "against": "the line of In on the same kind of site in the perfect crystal", "shift_eV": {"r²SCAN": 1.33, "HSE06": 1.37, "PBEsol": 1.27}, "shift_from_the_mean_line_of_all_its_sites_eV": {"r²SCAN": 1.29, "HSE06": 1.33, "PBEsol": 1.24}, "agreement_between_methods": "The three methods agree on the sign. They span 0.10 eV, or 8% of their mean size.", "parts_in_r²SCAN_eV": {"initial_state": 1.37, "screening": -0.04}, "alignment_and_images_included_in_r²SCAN_eV": 0.89, "reference_sites_in_r²SCAN": [{"is_this_atom's": true, "share": 0.25, "neighbours": "6 O at 2.18 Å", "Bader_charge_e": 1.94, "shift_from_the_mean_eV": -0.04}, {"share": 0.75, "neighbours": "6 O at 2.13 to 2.23 Å", "Bader_charge_e": 1.93, "shift_from_the_mean_eV": 0.01}]}], "structure_in_r²SCAN": {"shape": "One N lies between the sites, with 2 O at 1.28 Å.", "largest_force_eV_per_Å": 0.03, "triplet_above_the_closed_shell_at_this_structure_and_k_point_eV": 1.73, "nearest_and_most_shifted_atoms": {"columns": "atom, x, y and z (Å from the defect's middle), Bader charge (e), and initial-state shift (eV; In 3d, N 1s and O 1s) from its own site in the perfect crystal, or for one of the defect's own atoms from its reference", "rows": ["N1 0.000 0.000 0.000 +0.53 +9.06", "O2 0.538 0.907 -0.724 -0.73 +4.85", "O3 -0.541 -0.907 -0.722 -0.73 +4.85", "O4 -1.446 1.262 1.640 -1.24 +1.17", "O5 1.444 -1.266 1.642 -1.24 +1.16", "In6 -0.002 -0.002 -2.749 +1.90 +1.63", "In7 -0.005 2.720 0.803 +1.93 +1.37", "In8 0.002 -2.722 0.803 +1.93 +1.37", "O9 1.370 1.532 1.963 -1.26 +1.34", "O10 -1.372 -1.535 1.963 -1.26 +1.34", "In11 -0.001 -0.002 2.845 +1.94 +1.08", "In12 2.731 0.231 0.841 +1.90 +1.36", "In13 -2.733 -0.235 0.839 +1.90 +1.36", "O14 1.338 -1.605 -3.066 -1.27 +1.13", "O15 -1.342 1.602 -3.067 -1.27 +1.13", "O16 -1.315 3.478 -0.749 -1.27 +0.92", "O17 1.510 1.257 -3.443 -1.27 +1.37", "O18 -1.514 -1.260 -3.442 -1.27 +1.37"]}, "references": {"N_O(-1)": "One N lies on a 4-fold site of O, with 4 In at 2.09 to 2.16 Å."}, "primitive_cell_Å": ["5.0785 5.0785 5.0785", "5.0785 -5.0785 -5.0785", "-5.0785 5.0785 -5.0785"], "supercell_matrix": [[-1, 1, 0], [-1, -1, -2], [-1, -2, -1]], "nearest_image_Å": 14.4}, "run_times": ["r²SCAN relaxation in VASP, with core levels and a triplet's single point, 2 runs (160 to 161 atoms): 1,202 to 3,229 s each on 16 vCPUs (AMD EPYC).", "r²SCAN relaxation of the perfect cell in VASP, with core levels and Bader charges (160 atoms): 545 s on 16 vCPUs (AMD EPYC).", "r²SCAN single point in VASP, and its Bader charges in critic2, 3 runs (160 to 161 atoms): 457 to 965 s each on 16 vCPUs (AMD EPYC, Intel Xeon).", "r²SCAN single points without a core hole and with each, in VASP, from a semilocal warm-up, 4 runs (160 to 161 atoms): 1,473 to 5,774 s each on 16 vCPUs (AMD EPYC, Intel Xeon).", "HSE06 single point without a core hole, in VASP, from a semilocal warm-up, 2 runs (160 to 161 atoms): 1,614 to 2,132 s each on 16 vCPUs (AMD EPYC, Intel Xeon).", "HSE06 single point with a core hole, in VASP, from a semilocal warm-up, 3 runs (160 to 161 atoms): 1,408 to 2,491 s each on 16 vCPUs (AMD EPYC, Intel Xeon).", "PBEsol single points without a core hole and with each, in VASP, from a semilocal warm-up, 2 runs (160 to 161 atoms): 1,126 to 1,363 s each on 16 vCPUs (AMD EPYC).", "PBEsol single point without a core hole, in VASP, from a semilocal warm-up (160 atoms): 215 s on 16 vCPUs (AMD EPYC)."]}